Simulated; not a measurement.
{"title": "Selective deposition: the packing of a layer of Hacac [acetylacetone (enol)] on bare Ru(0001)", "series": [{"series": "Selective deposition: a layer of Hacac [acetylacetone (enol)] on each surface", "what_changes": "the surface"}, {"series": "Selective deposition: a layer of each inhibitor on bare Ru(0001)", "what_changes": "the inhibitor"}], "layer": "a layer of C₅H₇O₂ from Hacac, held by C–Ru and O–Ru bonds", "equation": "Hacac → C₅H₇O₂* + ½ H₂", "notation": "A star marks what is bound to the surface.", "method": {"slab": "The slab was cut from the bulk crystal, with 4 atomic layers. The lowest 2 are held at the bulk's places. Its pattern was then repeated in a wider cell. For this record DFT relaxed all but the 50 held atoms of the slab's 100 (Ru₁₀₀), in a periodic cell of 13.49 by 13.49 Å at 120° (1.57 nm²) that is 25 Å high.", "dft": "Plane-wave PAW DFT, with a cutoff of 540 eV (around which the plane waves fade out), a 2×2 mesh of k-points shifted from Γ by 0.5 and 0.5 of a step, Gaussian smearing of 0.2 eV and a dipole correction. Each gas is one molecule in a box, at the same cutoff. Structures were converged on r²SCAN+rVV10's own forces, nearly always to 0.04 eV/Å, and to 0.1 unless a doubt says otherwise, by our optimiser, in which a learned potential only chooses the next point. Each energy is then a single point with a search for lower electronic states, magnetic ones included. The values in optB88-vdW, rev-vdW-DF2 and RPBE are such single points on r²SCAN+rVV10's structures, and not those methods' own minima or saddles. RPBE has no dispersion term, so can put a state that dispersion binds, as it does a large adsorbed molecule, far too high.", "form": "Its form is the product of a first reaction on the clean face: scission of one of its C–H bonds. Our rule on r²SCAN+rVV10's rates picked it as the likeliest to last, of the forms that were calculated. The hydrogen that it leaves on the face is taken to go as H₂, with no barrier calculated. The fragment may well go on to lose more, which this layer leaves out.", "search": "Molecules were added one at a time, from 501 starts in all, which the potential PET-MAD (PET-MAD-S 1.6, learned from r²SCAN without spin), with D3(BJ) added, relaxed and ranked. The molecules could change their sites, and evenly spaced starts were tried too. The best were also annealed from 450 K with a second learned potential. At each listed coverage DFT took a few steps from the best few of each search, and relaxed the lowest. A lower packing may exist."}, "known_errors": ["This method's transition states missed our check against measurements: r²SCAN+rVV10 put 18 of 19, mostly of small molecules on silicon and metals, lower against the gas than experiments do, and was off by 0.38 eV on average (76% of their mean size, or 3.7 decades in a rate at 250 °C), and rev-vdW-DF2 by 0.30 eV (59%). A second check judged r²SCAN+rVV10's mean errors by pass marks that we fixed beforehand. Its measurements are mostly of small molecules, and its desorptions mostly of weakly bound ones, near 200 K. The 55 free-energy barriers to desorption from metals were 22% off, mostly too high, which passes, but is no better than guessing one value for all (rev-vdW-DF2 was 30% off, mostly too low, and misses). Without Au and Ag r²SCAN+rVV10's error is 32%, which would miss. The 31 on bare oxides and graphite were 18% off, which passes (rev-vdW-DF2 was 29% off, and misses). The 20 prefactors of desorption were 1.5 decades off, mostly too high, which only just passes, but is no better than guessing one value for all. The 16 free-energy barriers to a first reaction on metals were 26% off, mostly too low, which misses (rev-vdW-DF2 was 26% off, mostly too low, and misses). The 14 free-energy barriers to a layer's decomposition on metals were 51% off, mostly too high, which misses, and is no better than guessing one value for all (rev-vdW-DF2 was 50% off, and misses). The worst was four times too high, in a perfect layer that left its fragments no free site, and 3 more layers gave no value. The 10 chances that a precursor reacts at a collision were 4.2 decades off, too high in 8, which misses, and is no better than guessing one value for all (rev-vdW-DF2 was 4.0 decades off, too high in 8, and misses). About half of those references are our estimates from the dose that saturates a face, whereas the calculation is for its best site. The 12 chances that H₂ or CH₄ reacts at a collision with a metal were 1.6 decades off, too high in 12, which passes (rev-vdW-DF2 was 1.0 decades off, too high in 10, and passes). The 43 full layers' densities were 27% off, which misses. On metals the outcome was right for 42 of 43 molecules that react on heating, and 18 of 27 that leave whole, which misses. Another 5 of its slowest cases hadn't ended. No rate was checked for a precursor of Mo, Ru or Hf, on a native oxide, or for any precursor on a layer.", "Of 30 random early layers that were searched again, twice as hard and from another seed, 28 (nine on conductors) were compared in r²SCAN+rVV10, as the other two had since been given another form. The full layer's count changed in 10 (36%), by one molecule in seven and by two in three, so its density is rough. At the same coverage the mean energy of adding moved by 0.05 eV on average (4% of its mean size), either way. The first molecule's moved by over 0.1 eV in five, and by 0.69 eV (32%) at most.", "Every molecule takes one form, that of the first on the clean face, and counts only if it lies about as close to the face as that. Later reactions, such as further bonds to the face or cross-links, are left out, as are the barriers to adding each molecule. The cell holds a whole number of molecules, so the density comes in steps of 0.63 per nm². A real layer has disorder and gaps that so small a cell can't show.", "Energies are electronic ones, extrapolated to no smearing, with no zero-point, thermal or entropy terms and no spin–orbit coupling. They hold for this slab and coverage, and the slab's size wasn't varied for this case.", "These are calculated steps on ideal slabs, and no forecast of whether or where a film grows, even where the methods agree. A rule that we built on such steps called 22 of 50 published cases of selective deposition rightly (44%), where always saying “no selectivity” gets 25."], "coverages": {"about": "An energy of adding is the equation's, for each molecule that was added since the row before, and is negative where that is favourable. Heights are those of each molecule's top atom above the clean face's four highest heavy atoms. The hidden share and the widest opening (a circle's diameter) are of the molecules' van der Waals spheres, seen from straight above. The spacing is the mean distance to the nearest molecule's foot. Charges are Bader's, for each molecule's largest fragment. All but the energies are r²SCAN+rVV10's.", "in_order": [{"molecules": 0, "per_nm2": 0.0, "dipole_e_Å": 0.04, "work_function_eV": 5.14}, {"molecules": 1, "per_nm2": 0.6, "energy_of_adding_eV": {"r²SCAN+rVV10": -2.35, "rev-vdW-DF2": -1.91, "optB88-vdW": -1.8, "RPBE": 0.12}, "bonds_to_the_face": {"C–Ru": {"for_each_molecule": 3.0, "mean_Å": 2.22}, "O–Ru": {"for_each_molecule": 2.0, "mean_Å": 2.16}}, "heights_Å": [3.7], "spacing_Å": 13.5, "hidden_share": 0.25, "widest_opening_Å": 8.7, "charge_e": -0.68, "dipole_e_Å": 0.59, "work_function_eV": 4.5}, {"molecules": 2, "per_nm2": 1.3, "bonds_to_the_face": {"C–Ru": {"for_each_molecule": 3.5, "mean_Å": 2.26}, "O–Ru": {"for_each_molecule": 2.0, "mean_Å": 2.16}}, "heights_Å": [3.8, 3.8], "spacing_Å": 5.2, "hidden_share": 0.5, "widest_opening_Å": 5.7, "charge_e": -0.73, "dipole_e_Å": 0.98, "work_function_eV": 4.02}, {"molecules": 3, "per_nm2": 1.9, "bonds_to_the_face": {"C–Ru": {"for_each_molecule": 3.7, "mean_Å": 2.26}, "O–Ru": {"for_each_molecule": 2.0, "mean_Å": 2.18}}, "heights_Å": [3.6, 3.7, 3.9], "spacing_Å": 6.4, "hidden_share": 0.75, "widest_opening_Å": 2.5, "charge_e": -0.79, "dipole_e_Å": 1.26, "work_function_eV": 3.67}, {"molecules": 4, "per_nm2": 2.5, "is": "the full layer", "bonds_to_the_face": {"C–Ru": {"for_each_molecule": 3.0, "mean_Å": 2.25}, "O–Ru": {"for_each_molecule": 1.8, "mean_Å": 2.17}}, "heights_Å": [3.7, 3.8, 3.9, 6.5], "spacing_Å": 5.2, "hidden_share": 0.89, "widest_opening_Å": 1.5, "charge_e": -0.73, "dipole_e_Å": 1.52, "work_function_eV": 3.36}, {"molecules": 5, "per_nm2": 3.2, "is": "one more than the full layer", "bonds_to_the_face": {"C–Ru": {"for_each_molecule": 2.6, "mean_Å": 2.24}, "O–Ru": {"for_each_molecule": 1.6, "mean_Å": 2.18}}, "heights_Å": [3.3, 3.8, 3.9, 6.8, 7.0], "spacing_Å": 4.9, "hidden_share": 0.93, "widest_opening_Å": 1.6, "charge_e": -0.67, "dipole_e_Å": 1.82, "work_function_eV": 3.0}]}, "full_layer": {"criterion": "By our own criterion the layer is full once further molecules would each gain over 1.9 eV less than the first, on average. That is, roughly and within bounds of our own, how much more weakly a molecule could bind and still be taken up and stay at 200 °C.", "molecules": 4, "per_nm2": 2.5, "count_by_each_method_among_the_listed_coverages": {"r²SCAN+rVV10": 4, "rev-vdW-DF2": 5, "optB88-vdW": 5, "RPBE": 5}}, "values": [{"quantity": "the energy of adding the first molecule", "eV": {"r²SCAN+rVV10": -2.35, "rev-vdW-DF2": -1.91, "optB88-vdW": -1.8, "RPBE": 0.12}, "agreement": "The slab's 3 methods with dispersion agree on the sign, and span 0.55 eV, or 23% of r²SCAN+rVV10's value. RPBE, without dispersion, has the opposite sign to r²SCAN+rVV10."}, {"quantity": "the mean energy of adding a molecule, up to the full layer", "eV": {"r²SCAN+rVV10": -1.94, "rev-vdW-DF2": -1.54, "optB88-vdW": -1.49, "RPBE": 0.47}, "agreement": "The slab's 3 methods with dispersion agree on the sign, and span 0.45 eV, or 23% of r²SCAN+rVV10's value. RPBE, without dispersion, has the opposite sign to r²SCAN+rVV10."}], "notes": ["On a 3×3 mesh of k-points, r²SCAN+rVV10 moves the first molecule's energy by +0.04 eV (2%).", "On a 3×3 mesh of k-points, r²SCAN+rVV10 moves the full layer's mean energy by +0.02 eV (1%)."], "structure": {"about": "The full layer as r²SCAN+rVV10 relaxed it, in Å, without the hydrogens on carbon. The vacuum lies along +z.", "cell_in_the_plane": [[13.49, 0.0], [-6.74, 11.68]], "molecules": ["C 7.48 -1.60 14.44; C 7.74 -0.20 14.44; O 6.73 0.66 14.39; C 9.08 0.33 14.57; C 9.36 1.73 14.46; C 10.55 2.30 15.15; O 8.26 2.64 14.50; H 7.46 2.02 14.57", "C -3.70 5.55 14.52; C -3.85 6.97 14.46; O -2.75 7.73 14.41; C -5.13 7.62 14.57; C -5.26 9.03 14.45; C -6.43 9.75 15.04; O -4.10 9.81 14.46; H -3.35 9.11 14.54", "C 3.56 1.93 14.17; C 2.31 1.80 14.88; O 1.42 0.95 14.45; C 2.04 2.51 16.09; C 0.87 2.35 16.79; C 0.54 3.07 18.04; O -0.07 1.51 16.38; H 0.28 1.11 15.52", "C 1.01 5.80 14.54; C 2.34 6.30 14.45; O 2.58 7.61 14.40; C 3.49 5.42 14.53; C 4.83 5.88 14.44; C 5.93 5.12 15.11; O 5.06 7.29 14.51; H 4.12 7.66 14.58"], "atoms_of_the_face_that_they_are_bonded_to": "Ru 9.49 0.81 12.47; Ru 6.70 0.78 12.28; Ru 4.04 0.79 12.27; Ru 1.31 0.78 12.32; Ru 8.09 3.12 12.32; Ru 2.73 3.05 12.33; Ru 9.48 5.43 12.35; Ru 4.10 5.39 12.45; Ru 1.31 5.46 12.36; Ru 8.07 7.82 12.42; Ru 5.38 7.78 12.32; Ru 2.67 7.81 12.30; Ru -2.65 7.78 12.30; Ru 1.30 10.11 12.31; Ru -4.02 10.12 12.29"}, "run_times": ["search for a layer's packing with the learned potential PET-MAD and D3(BJ), 10 runs (114 to 240 atoms): 388 to 1,914 s each on 32 vCPUs (AMD EPYC).", "r²SCAN+rVV10 relaxation, with the learned potential PET-MAD choosing the steps, 3 runs (100 to 142 atoms): 81 to 326 s each on 16 vCPUs (AMD EPYC, Intel Xeon).", "r²SCAN+rVV10 single point, with a search for lower electronic states, 13 runs (100 to 240 atoms): 1,404 to 3,276 s each on 16 vCPUs (AMD EPYC, Intel Xeon).", "anneals by molecular dynamics, and relaxations with a learned potential, and not DFT, 10 runs (114 to 240 atoms): 160 to 208 s each on one shared H100.", "r²SCAN+rVV10 start of a relaxation, with the learned potential PET-MAD choosing the steps, 50 runs (114 to 240 atoms): 197 to 973 s each on 16 vCPUs (AMD EPYC).", "r²SCAN+rVV10 relaxation of a molecule in the DFT code, with the learned potential PET-MAD choosing the steps, 2 runs (2 to 15 atoms): 11 to 35 s each on 8 vCPUs (AMD EPYC).", "r²SCAN+rVV10 single point of a molecule in the DFT code, with a search for lower electronic states, 2 runs (2 to 15 atoms): 20 to 32 s each on 8 vCPUs (AMD EPYC).", "search for a layer's weakest molecule with the learned potential PET-MAD and D3(BJ) (156 atoms): 62 s on 16 vCPUs (AMD EPYC).", "rev-vdW-DF2 single point, with a search for lower electronic states, 7 runs (100 to 170 atoms): 654 to 1,099 s each on 16 vCPUs (AMD EPYC).", "optB88-vdW single point, with a search for lower electronic states, 7 runs (100 to 170 atoms): 640 to 1,103 s each on 16 vCPUs (AMD EPYC, Intel Xeon).", "RPBE single point, with a search for lower electronic states, 7 runs (100 to 170 atoms): 709 to 869 s each on 16 vCPUs (AMD EPYC).", "rev-vdW-DF2 single point of a molecule in the DFT code, with a search for lower electronic states, 2 runs (2 to 15 atoms): 18 to 20 s each on 8 vCPUs (AMD EPYC).", "optB88-vdW single point of a molecule in the DFT code, with a search for lower electronic states, 2 runs (2 to 15 atoms): 16 to 18 s each on 8 vCPUs (AMD EPYC).", "RPBE single point of a molecule in the DFT code, with a search for lower electronic states, 2 runs (2 to 15 atoms): 9 to 12 s each on 8 vCPUs (AMD EPYC).", "r²SCAN+rVV10 single point, with a search for lower electronic states, 3 runs (100 to 156 atoms): 842 to 1,231 s each on 32 vCPUs (AMD EPYC)."]}